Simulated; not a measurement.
{"formula": "AgMn2GeTe4", "space_group": "I-42m", "property": "electric field gradients and quadrupole couplings", "method": {"name": "r²SCAN+rVV10", "program": "dft", "known_error": "In our tests on 74 crystals, none a known magnet or with a U, 83 quadrupole couplings lay typically 10% from the measured ones, but small ones can be far off, and in four salts with nearly degenerate d orbitals Fe's Mössbauer splittings were mostly 1.6 to 3 times too large."}, "notes": ["The gradients are for atoms at rest. Vzz is the tensor's principal value of largest size. A coupling is the size of eQVzz/h, for the isotope's tabulated quadrupole moment Q (Stone, IAEA, INDC(NDS)-0833, 2021).", "Spin–orbit coupling is left out, which can move the gradients at and beside Te. In our tests it moved some heavy elements' by next to nothing, and Bi's in Bi₂Se₃ by over half.", "The gradients are those of the magnetic state, whose order, uneven filling of the orbitals or slight distortion can give a site a gradient or an asymmetry that the structure's symmetry forbids. Where it makes a site's atoms differ, the largest is given. An NQR line leaves out the hyperfine field of that order, which would split it.", "The remaining notes are on the crystal's structure and ground state.", "r²SCAN+rVV10 can give a metal moments that are too large, or that the real one lacks, and can choose the wrong order."], "caution": "Some of these results are doubtful; see the notes after them.", "values": {"sites": {"Ag": {"Vzz_1e21_V_per_m2": 1.57, "asymmetry": 0.0}, "Mn": {"Vzz_1e21_V_per_m2": 0.92, "asymmetry": 0.0, "Vzz_axis": "along c", "isotope": "55Mn", "quadrupole_coupling_size_MHz": 7.36, "highest_NQR_line_MHz": 2.21}, "Ge": {"Vzz_1e21_V_per_m2": -0.59, "asymmetry": 0.0, "isotope": "73Ge", "quadrupole_coupling_size_MHz": 2.78, "highest_NQR_line_MHz": 0.463}, "Te": {"Vzz_1e21_V_per_m2": 32.6, "asymmetry": 0.02}}}, "structure": {"cell": {"a": 6.35, "c": 12.397}, "sites": [["Ag", "2a", 0, 0, 0], ["Mn", "4d", 0, 0.5, 0.25], ["Ge", "2b", 0, 0, 0.5], ["Te", "8i", 0.2462, 0.2462, 0.3715]], "relaxed_in": "r²SCAN+rVV10", "starting_structure": "a calculated one from the Alexandria database"}, "ground_state": {"method": "r²SCAN+rVV10", "program": "dft", "energy_above_hull_meV_per_atom": 72, "magnetic_order": "ferromagnetic"}, "notes_on_the_results": {"notes": ["By Löwdin's projections, Mn's d orbitals hold 5.39 electrons, and dxy + dx²−y² − (dxz + dyz)/2 − dz² is +0.04, with z along the axis of Vzz. These counts move charge from anions to cations, so they compare only between sites with like neighbours, and to about 0.03 electron. A positive imbalance makes Vzz more positive, but uneven p orbitals, which aren't counted, often outweigh it.", "At Ag, Ge and Te, a coarser mesh of k-points may change the gradient by up to a quarter, or by 0.04 × 10²¹ V/m² where it is small.", "The remaining notes are on the crystal's structure and ground state.", "The ground state's bands, in r²SCAN+rVV10, touch or overlap only slightly, and that functional can close a real gap."]}, "run_times": {"this_property": ["r²SCAN+rVV10 single point with electric field gradients, 2 runs (8 atoms, spin-polarised): 47 s (800 k-points) and 1.7 min (1,600 k-points) on 16 vCPUs (AMD EPYC).", "r²SCAN+rVV10 single point (8 atoms, 392 k-points, spin-polarised): 39 s on 16 vCPUs (AMD EPYC).", "Together these used 50 vCPU-minutes."]}}